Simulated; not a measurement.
{"formula": "K3Y2ScSe6", "space_group": "C2/m", "property": "electric field gradients and quadrupole couplings", "method": {"name": "r²SCAN+rVV10", "program": "dft", "known_error": "In our tests on 74 crystals, 83 quadrupole couplings of various elements lay typically 10% from the measured ones, and within 25% four times in five, though small ones can be far off."}, "notes": ["The gradients are for atoms at rest. Vzz is the tensor's principal value of largest size. A coupling is the size of eQVzz/h, for the isotope's tabulated quadrupole moment Q (Stone, IAEA, INDC(NDS)-0833, 2021). A site's number counts its element's sites in the structure's order.", "The remaining notes are on the crystal's structure and ground state.", "The gap in r²SCAN+rVV10 is typically 20 to 30% too narrow, by our tests."], "values": {"sites": {"K1": {"Vzz_1e21_V_per_m2": -1.75, "asymmetry": 0.16, "isotope": "39K", "quadrupole_coupling_size_MHz": 2.55, "highest_NQR_line_MHz": 1.28}, "K2": {"Vzz_1e21_V_per_m2": -1.67, "asymmetry": 0.03, "isotope": "39K", "quadrupole_coupling_size_MHz": 2.43, "highest_NQR_line_MHz": 1.22}, "Y": {"Vzz_1e21_V_per_m2": 1.35, "asymmetry": 0.02}, "Sc": {"Vzz_1e21_V_per_m2": 0.065, "asymmetry": 0.49, "Vzz_axis": "at 47° to its shortest bond (to Se)", "isotope": "45Sc", "quadrupole_coupling_size_MHz": 0.344, "highest_NQR_line_MHz": 0.072}, "Se1": {"Vzz_1e21_V_per_m2": 2.86, "asymmetry": 0.08}, "Se2": {"Vzz_1e21_V_per_m2": 2.8, "asymmetry": 0.09}}}, "structure": {"cell": {"a": 7.122, "b": 12.336, "c": 7.907, "beta": 107.5}, "sites": [["K", "2a", 0, 0, 0], ["K", "4g", 0, 0.3306, 0], ["Y", "4h", 0, 0.1664, 0.5], ["Sc", "2d", 0, 0.5, 0.5], ["Se", "4i", 0.2469, 0, 0.7049], ["Se", "8j", 0.2288, 0.3392, 0.7041]], "relaxed_in": "r²SCAN+rVV10", "starting_structure": "a calculated one from the Alexandria database"}, "ground_state": {"method": "r²SCAN+rVV10", "program": "dft", "energy_above_hull_meV_per_atom": 7, "magnetic_order": "none"}, "run_times": {"this_property": ["r²SCAN+rVV10 single point with electric field gradients (12 atoms, 120 k-points): 9 s on 16 vCPUs (Intel Xeon)."]}}